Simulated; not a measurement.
{"step": "Al(CH3)F* → Al(CH3)* + F*", "face": "Ru(0001)", "about": "Part of a network of reactions for the thermal atomic layer deposition of Ru on itself. The slab was cut from the crystal at rev-vdW-DF2's lattice (a = 2.711, c = 4.276 Å), and is 6.4 Å thick, with its lowest 50% of atoms held. In rev-vdW-DF2's tests of this slab with Cl, CO and an adatom, a finer k-mesh than the energies' moved an energy of adsorption by up to 0.01 eV (0.5%), a wider cell (where the site was the same) by 0.01 eV (0.6%), and more held layers by 0.07 eV (3.3%), where the percentages are of those energies' mean size.", "method": "Plane-wave PAW DFT in our DFT code. rev-vdW-DF2 made the structures and vibrations, from starts that learned potentials proposed, and r²SCAN+rVV10, optB88-vdW and RPBE are single points on those structures. optB88-vdW is close kin to rev-vdW-DF2, so their agreement shows little, and RPBE has no dispersion, so it binds large fragments too weakly. A star marks what is adsorbed. Each fragment is alone in its cell on a clean face, where a film that grows is crowded and rough. Energies are electronic, with no zero-point energy unless they say so. The slab is Ru64, with its lowest 32 atoms held, in a cell of 1.02 nm² by 25 Å, with a dipole correction. Its k-mesh is 2×2 shifted for structures and 3×3 shifted for energies, which are extrapolated from a Gaussian smearing of 0.2 eV. Each energy had a search for lower electronic states. rev-vdW-DF2's also tested for a magnet, and the other methods have spin only where it found one. Wavenumbers are with the slab held still, so by the reduced mass the stretch of a bond to one of its atoms is too low, by up to about half where that atom is much the lighter. Reactants and products are each at their lowest found, and apart, from runs that aren't among those timed here. Atoms count as bonded within 1.22 times the sum of their covalent radii plus 0.1 Å, and hollows of different stacking aren't told apart.", "search": "The learned potential PET-MAD began 18 scans and 40 guesses with the bonds half made, and refined the lowest, which it also tried at 24 other places. Another learned potential climbed from 32 copies of the lowest tops. DFT tried 4 of the lowest paths, and a lower one may exist. Moves between sites and conformers are taken to be faster than the step. One calculator jumped between all these structures, which is the likely cause of any warning on its trajectory's energy.", "known_errors": ["Against 15 barriers of small molecules on Ru, Rh, Ir and NiAl, derived from measurements (three are those of functionals that match molecular beams, one of them RPBE), the mean absolute error was 0.41 eV (46% of the mean size) in rev-vdW-DF2, 0.50 (55%) in r²SCAN+rVV10, 0.35 (39%) in optB88-vdW and 0.16 (18%) in RPBE. On average rev-vdW-DF2 put the 7 from the gas 0.56 eV (77%) too low, the 5 splittings on the surface 0.29 eV (31%) too low and the 3 recombinations 0.28 eV (22%) too high. In rev-vdW-DF2, 29 differences between them of over 0.2 eV (0.87 on average) were 58% off, and 86% had the right sign. So rev-vdW-DF2 missed our pass mark (0.2 eV and 25%, with differences under 50% off and 85% right in sign). RPBE met it. Trends between faces are barely tested. No measured case had a halogen, a precursor or a large ligand, or was on Mo or a silicide.", "In all 26 whole reactions that were checked against tabulated enthalpies (of metal halides, carbonyls and RuO₄), all four methods put the way from the gaseous precursor to the film too far uphill, by a mean 1.6 to 1.9 eV a molecule (47% to 57% of the mean size). Their spread doesn't show this error, and how it's shared among the steps is unknown.", "A random 162 steps were searched again on PET-MAD alone, about three times as hard and from another seed. In rev-vdW-DF2 its top was over 0.1 eV lower (about 14% of a typical barrier) in 24, and that much higher in 11. Only 10 of the lower ones were converged saddles that lead to the products, and those were at most 0.5 eV lower.", "As a test of the program alone, VASP made r²SCAN+rVV10 single points on the same structures for 1099 steps of smaller fragments without spin. Its barriers differed from our DFT code's by a mean 0.004 eV (0.6% of their mean size), and by at most 0.03."], "outcome": "The top is a saddle that was converged on DFT's forces, with a negative curvature along its mode. DFT relaxations from its two sides gave the structures before and after it. Those could stop at 0.05 eV/Å, so either may be a shelf and no true minimum.", "top_above_the_reactants_eV": {"rev-vdW-DF2": 1.05, "r²SCAN+rVV10": 1.11, "optB88-vdW": 1.01, "RPBE": 0.92, "range": "0.19 eV, 19% of their mean size (0.10 eV without RPBE)"}, "reaction_energy_eV": {"rev-vdW-DF2": 0.92, "r²SCAN+rVV10": 0.95, "optB88-vdW": 0.89, "RPBE": 0.8, "range": "0.15 eV, 17% of their mean size (0.06 eV without RPBE)", "signs": "agree"}, "rates": {"about": "By transition-state theory, at kT/h over the highest in free energy of the top and the two sides, with no tunnelling, diffusion or count of equivalent paths. Where two fragments meet, a constant is per site, and is to be multiplied by both coverages. The adsorbate's atoms vibrate harmonically on a rigid slab, with imaginary modes and those under 50 cm⁻¹ raised to that, which understates the entropy of what is loosely bound.", "°C": [200, 300, 400], "forward": {"rev-vdW-DF2_zero_point_change_to_the_top_eV": -0.01, "rev-vdW-DF2_prefactor_over_the_top_at_300_°C_per_s": "1.6e+13", "log10_rate_constant_per_s": {"rev-vdW-DF2": [2.1, 4.1, 5.5], "r²SCAN+rVV10": [1.5, 3.6, 5.0], "optB88-vdW": [2.5, 4.4, 5.7], "RPBE": [3.5, 5.2, 6.4], "range": [2.0, 1.6, 1.4], "range_without_RPBE": [1.0, 0.8, 0.7]}}, "backward": {"rev-vdW-DF2_zero_point_change_to_the_top_eV": -0.01, "rev-vdW-DF2_prefactor_over_the_top_at_300_°C_per_s": "5.8e+12", "log10_rate_constant_per_s": {"rev-vdW-DF2": [11.4, 11.6, 11.8], "r²SCAN+rVV10": [11.1, 11.4, 11.6], "optB88-vdW": [11.6, 11.8, 11.9], "RPBE": [11.5, 11.8, 11.9], "range": [0.5, 0.4, 0.3], "range_without_RPBE": [0.5, 0.4, 0.3]}}}, "in_rev-vdW-DF2": {"apart": {"Al(CH3)F*": "Al to 3 Ru; C to 1 Ru", "Al(CH3)*": "Al to 3 Ru", "F*": "F to 3 Ru"}, "along_the_path": {"before": {"eV_against_the_top_on_the_structures_mesh": -0.87, "parting_Al1–F6_Å": 1.76, "bonded": "Al to 3 Ru; F to 1 Ru"}, "top": {"eV_against_the_top_on_the_structures_mesh": 0.0, "parting_Al1–F6_Å": 2.69, "bonded": "Al to 3 Ru; F to 1 Ru"}, "after": {"eV_against_the_top_on_the_structures_mesh": -0.07, "parting_Al1–F6_Å": 3.36, "bonded": "Al to 3 Ru; F to 3 Ru"}}, "at_the_top": {"bonds_to_the_slab_Å": {"Al1–Ru(s)": [2.54, 2.57, 2.62], "F6–Ru(s)": [2.1]}, "own_bonds_Å": {"Al1–C2": 1.95, "C2–H3": 1.1, "C2–H4": 1.1, "C2–H5": 1.1}, "bader_charge_e": 0.45, "bader_charges_e": {"Al1": 1.79, "C2": -0.73, "H3": 0.02, "H4": 0.02, "H5": 0.02, "F6": -0.67}, "work_function_eV": {"clean": 5.3, "with_it": 5.11}, "d_band_centre_of_the_bonded_atoms_when_clean_eV": -1.46, "largest_move_of_a_slab_atom_Å": 0.07, "wavenumbers_cm-1": "138i 40 65 67 74 117 125 235 375 627 646 647 1160 1390 1391 2941 3025 3029", "structure_Å": "Al1 0.00 0.00 2.02; C2 0.11 -0.04 3.97; H3 1.07 0.40 4.30; H4 0.06 -1.08 4.33; H5 -0.71 0.53 4.42; F6 2.15 -1.61 1.84; Ru(s) 1.48 -0.82 0.02; Ru(s) 0.07 1.62 0.02; Ru(s) -1.33 -0.82 0.02"}}, "run_times": ["a search for a fragment's poses with the learned potential PET-MAD (70 atoms): 491 s on 16 vCPUs (Intel Xeon).", "a search for a step's saddles with the learned potential PET-MAD (70 atoms): 858 s on 16 vCPUs (Intel Xeon).", "rev-vdW-DF2 search for a saddle and its ends in our DFT code, with the learned potential PET-MAD choosing the steps, 2 runs (70 atoms): 295 to 554 s each on 16 vCPUs (AMD EPYC).", "rev-vdW-DF2 relaxation of a slab in our DFT code (64 atoms): 29 s on 16 vCPUs (AMD EPYC).", "rev-vdW-DF2 single point on a slab in our DFT code, with a search for lower electronic states, 3 runs (64 to 70 atoms): 18 to 975 s each on 16 vCPUs (AMD EPYC, Intel Xeon).", "r²SCAN+rVV10 single point on a slab in our DFT code, with a search for lower electronic states, 2 runs (64 to 70 atoms): 115 to 224 s each on 16 vCPUs (AMD EPYC, Intel Xeon).", "optB88-vdW single point on a slab in our DFT code, with a search for lower electronic states, 2 runs (64 to 70 atoms): 35 to 244 s each on 16 vCPUs (AMD EPYC, Intel Xeon).", "RPBE single point on a slab in our DFT code, with a search for lower electronic states, 2 runs (64 to 70 atoms): 31 to 61 s each on 16 vCPUs (AMD EPYC).", "searches for saddles and their ends with a learned potential, and not DFT (70 atoms): 8 s on one shared H100.", "rev-vdW-DF2 force constants of an adsorbate by finite differences in our DFT code (70 atoms): 827 s on 16 vCPUs (Intel Xeon)."]}